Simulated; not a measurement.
{"formula": "FeV2O6", "space_group": "P1", "property": "band gap", "method": {"name": "HSE06, without phonons or spin–orbit coupling", "program": "dft", "known_error": "In our tests on 44 magnetic insulators of 3d metals, HSE06 missed the measured gap, mostly an edge of absorption, by 0.7 eV on average, and was usually too wide."}, "notes": ["Whether the gap is direct is judged in the zone of the magnetic cell, which is twice as large as the crystal's primitive cell and folds its bands.", "The remaining notes are on the crystal's structure and ground state.", "r²SCAN+U can choose the wrong magnetic order, or give one to a crystal that really has none."], "caution": "The crystal's structure or ground state is in some doubt; see the notes after the results.", "structure": {"cell": {"a": 5.169, "b": 5.34, "c": 5.507, "alpha": 62.82, "beta": 87.97, "gamma": 90.36}, "sites": [["Fe", "1a", 0, 0, 0], ["V", "1a", 0.0104, 0.2404, 0.3818], ["V", "1a", 0.5029, 0.9906, 0.5218], ["O", "1a", 0.0187, 0.5854, 0.2179], ["O", "1a", 0.2434, 0.1245, 0.6699], ["O", "1a", 0.2585, 0.097, 0.2447], ["O", "1a", 0.4942, 0.6599, 0.6809], ["O", "1a", 0.7649, 0.1124, 0.6706], ["O", "1a", 0.7633, 0.1074, 0.2348]], "relaxed_in": "r²SCAN+U (U = 2.5 eV on Fe and 1 eV on V)", "starting_structure": "a calculated one from the Alexandria database"}, "values": {"band_gap_eV": 1.32, "gap_type": "indirect", "least_direct_gap_eV": 1.46, "sizes_of_the_largest_moments_within_atomic_spheres_μB": {"Fe": 3.42}}, "ground_state": {"method": "r²SCAN+U", "program": "dft", "energy_above_hull_meV_per_atom": 106, "band_gap_eV": 0.74, "magnetic_order": "antiferromagnetic"}, "notes_on_the_results": {"notes": ["The remaining notes are on the crystal's structure and ground state.", "Started from a learned potential's guess instead, DFT relaxes the crystal into another form, with space group Amm2 and 14.69 Å³ per atom, which is 32 meV per atom lower.", "Another structure of this formula, one from the Materials Project in space group C2/c, lies 91 meV per atom below the crystal."]}, "run_times": {"this_property": ["HSE06 single point with band energies (18 atoms, 36 k-points, bands at 7 k-points, spin-polarised): 3.4 min on 16 vCPUs (Intel Xeon)."]}}